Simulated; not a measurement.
{"formula": "CaLa2Cu2O6", "space_group": "I4/mmm", "property": "effective masses", "method": {"name": "r²SCAN without spin–orbit coupling or phonons, as the bare bands' conductivity masses, averaged over each edge's carriers at 300 K", "program": "The DFT code and BoltzTraP2 26.3.1", "known_error": "We have no test on magnets, whose masses depend strongly on the functional."}, "notes": ["A carrier's mass is the harmonic mean over directions.", "The distance to the next band is the least at one k-point, among the states within 0.1 eV of the edge.", "The moments are held in their order, which a real crystal may have lost at 300 K. Another order, even of nearly the same energy, can halve or double a heavy mass.", "Values are capped at 50 mₑ. A heavier mass is only rough, and the interpolation's noise can make it far too light.", "The remaining notes are on the crystal's structure and ground state.", "r²SCAN can choose the wrong magnetic order, or give one to a crystal that really has none."], "caution": "Some of these results are doubtful; see the notes after them.", "structure": {"cell": {"a": 3.804, "c": 19.385}, "sites": [["Ca", "2a", 0, 0, 0], ["La", "4e", 0, 0, 0.1749], ["Cu", "4e", 0, 0, 0.42], ["O", "4e", 0, 0, 0.295], ["O", "8g", 0, 0.5, 0.0818]], "relaxed_in": "r²SCAN", "starting_structure": "a calculated one from the Open Quantum Materials Database"}, "values": {"electron_mass_mₑ": 1.3, "electron_masses_by_direction_mₑ": {"in the ab plane": 0.87, "along c": "over 50"}, "electron_density_of_states_mass_mₑ": 4.0, "effective_density_of_conduction_states_at_300_K_per_cm3": 2e+20, "distance_to_the_next_conduction_band_of_its_spin_eV": 0.0, "hole_mass_mₑ": 0.55, "hole_masses_by_direction_mₑ": {"in the ab plane": 0.37, "along c": "over 50"}, "hole_density_of_states_mass_mₑ": 3.1, "effective_density_of_valence_states_at_300_K_per_cm3": 1.4e+20, "distance_to_the_next_valence_band_of_its_spin_eV": 0.0}, "ground_state": {"method": "r²SCAN", "program": "dft", "energy_above_hull_meV_per_atom": 9, "magnetic_order": "antiferromagnetic"}, "notes_on_the_results": {"notes": ["Electrons: 0.87 mₑ in the ab plane and 140 along c, with a harmonic mean of 1.30. Their density-of-states mass, with all bands and valleys, is 4.00 mₑ. Two bands of one spin meet at the edge.", "Holes: 0.37 mₑ in the ab plane and 520 along c, with a harmonic mean of 0.55. Their density-of-states mass, with all bands and valleys, is 3.12 mₑ. At the edge's own wavevector, the next band of its spin lies 0.01 eV lower. Among the states within 0.1 eV of the edge, that vertical distance falls to zero.", "The gap of these bands, 0.63 eV, is well under HSE06's, 2.92, but HSE06 can overstate the gaps of such compounds, so either may be the nearer.", "The magnetic cell is twice as large as the crystal's primitive cell. That folds the bands, so the next band can be the same one, brought from another wavevector.", "The remaining notes are on the crystal's structure and ground state.", "Without a U, the gap in r²SCAN of a compound with moments on an open d shell can be several times too narrow."]}, "run_times": {"this_property": ["r²SCAN single point with band energies, 7 runs (22 atoms, 128 k-points, spin-polarised): from 34 s (bands at 48 k-points) to 88 s (bands at 320 k-points) on 16 vCPUs, summing to 6.9 min.", "BoltzTraP2, band interpolation and Boltzmann transport (22 atoms, 8 bands, 729 irreducible k-points): 35 s on 4 vCPUs (AMD EPYC).", "Together these used 1.9 vCPU-hours."]}}